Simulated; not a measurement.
{"formula": "Ni2Ge", "space_group": "P2_1/m", "property": "relaxed structure and formation energy", "method": {"name": "r²SCAN", "program": "dft", "known_error": "On alloys and other crystals with few anions or none in our tests, it missed measured formation enthalpies by 0.05 eV per atom and volumes by 1.5% on average. Its competing phases and elements may have used any of our builds. Put on one zero, their energies agreed within 0.13 meV per atom in nine of ten, but about one magnetic run in fifty ended in another state."}, "notes": ["A learned potential took the relaxation's first steps, and DFT finished it. No distortion of lower symmetry was looked for, except any that an order of spins or orbitals brings, so the crystal may be unstable against one.", "The hull is built from a list of measured and predicted phases of these elements, in the same method. Most of those were relaxed by a learned potential and then loosely by DFT, which in a few left the potential's cell as it was.", "In our tests the cohesive energies of 22 transition metals missed by 0.4 eV per atom on average, and a compound carries its elements' errors in proportion.", "The states at the Fermi level are averaged over about 0.1 eV.", "A label such as Ni1 counts that element's sites, in the structure's order.", "The formation energy is relative to ferromagnetic fcc Ni and diamond Ge."], "values": {"formation_energy_eV_per_atom": -0.237, "energy_above_hull_meV_per_atom": 24, "cohesive_energy_eV_per_atom": 4.63, "band_gap_eV": 0.0, "states_at_fermi_level_per_eV_per_atom": 0.35, "unenhanced_sommerfeld_coefficient_mJ_per_K2_per_mol_of_atoms": 0.83, "density_g_per_cm3": 8.78, "volume_Å3_per_atom": 11.98, "magnetic_order": "none", "dimensions_of_bonding": 3, "is_polar": false, "nearest_neighbours_Å": {"Ni–Ge": 2.32}, "neighbours": {"Ni1": "5 Ge (1 at 2.32, 2 at 2.49 and 2 at 2.53 Å) and 6 Ni at 2.64 to 2.73 Å", "Ni2": "4 Ge (2 at 2.37 and 2 at 2.38 Å) and 8 Ni at 2.47 to 2.72 Å [cuboctahedron]", "Ge": "9 Ni at 2.32 to 2.53 Å"}, "shortest_distances_of_other_pairs_Å": {"Ge–Ge": 3.36}, "lowest_mixture_of_other_formulas": [{"formula": "Ni5Ge3", "space_group": "C2/c", "share_of_atoms": 0.667, "formation_energy_eV_per_atom": -0.27, "structure_is_from": "the Materials Project"}, {"formula": "Ni3Ge", "space_group": "Pm-3m", "share_of_atoms": 0.333, "formation_energy_eV_per_atom": -0.244, "structure_is_from": "the Materials Project"}], "energy_above_that_mixture_meV_per_atom": 24}, "measured": ["Measured on Ni2Ge (Pnma): formation enthalpy -26.3 kcal/mol, or -0.38 eV/atom (298 K).", "Measured on Ni2Ge (Pnma): formation enthalpy -111 kJ/mol.", "Measured on Ni2Ge (Pnma): formation enthalpy -110.1 kJ/mol."], "structure": {"cell": {"a": 3.558, "b": 3.453, "c": 5.884, "beta": 96.21}, "sites": [["Ni", "2e", 0.1812, 0.25, 0.1549], ["Ni", "2e", 0.7486, 0.25, 0.5035], ["Ge", "2e", 0.2978, 0.25, 0.7739]], "relaxed_in": "r²SCAN", "before_relaxation": {"source": "a calculated one from the Alexandria database", "space_group": "P2_1/m", "cell": {"a": 3.593, "b": 3.501, "c": 5.93, "beta": 97.46}, "sites": [["Ni", "2e", 0.1681, 0.25, 0.1554], ["Ni", "2e", 0.7491, 0.25, 0.5031], ["Ge", "2e", 0.3107, 0.25, 0.7775]]}}, "notes_on_the_results": {"notes": ["Another structure of this formula, one from the Materials Project in space group Pnma, lies 22 meV per atom below the crystal. That structure has a formation energy of −0.258 eV per atom and 11.6 Å³ per atom, and is listed with 12 atoms in its primitive cell. On its own mesh of k-points, that structure's gap is zero in r²SCAN. The Materials Project or the COD lists a sample in that space group.", "No lower state came from starting with parallel spins."]}, "run_times": {"relaxation_and_ground_state": ["The learned potential PET-OMat, first guess at the structure, which DFT may not use (6 atoms): 9 s on 4 vCPUs (Intel Xeon).", "r²SCAN single point, 5 runs (6 atoms): from 8 s (450 k-points, light settings) to 20 s (1,176 k-points) on 4 vCPUs (AMD EPYC), summing to 69 s.", "r²SCAN relaxation, 2 runs (6 atoms): 10 s (540 k-points, 8 steps) and 15 s (1,176 k-points, 6 steps) on 16 vCPUs (AMD EPYC).", "r²SCAN single point with band energies (6 atoms, 630 k-points, bands at 806 k-points): 9 s on 16 vCPUs (AMD EPYC).", "Together these used 14 vCPU-minutes."]}}